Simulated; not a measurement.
{"formula": "Ce4N2Te2Se", "space_group": "C2/m", "property": "Bader charges", "method": {"name": "r²SCAN+rVV10, with Bader's analysis of the density", "program": "our DFT code", "known_error": "In our tests on over 100 crystals, our DFT code's and VASP's mean charges of an element differed by 0.01 e in the median, and by about 0.3 e at most, in perchlorates, where our DFT code's match a calculation with all the electrons."}, "notes": ["Sites are numbered by element in the order of the structure's list, and are given only where an element's atoms differ by 0.05 e or more.", "A Bader charge is not an oxidation state: in a salt it's usually smaller, and in an alloy it also counts how the atoms share the space.", "Our own script averages the atoms' charges, and gives any maximum of the density on a bond between two like atoms of a non-metal or metalloid to those atoms.", "Electrons between the atoms, as in an electride, count as an atom's unless the density has a maximum there.", "The values leave out spin–orbit coupling.", "The remaining notes are on the crystal's structure and ground state.", "r²SCAN leaves the 4f electron of trivalent Ce at the Fermi level, which can make an insulator a metal. A partly filled 4f shell has several states in r²SCAN, and a calculation can end in one that is up to 0.1 eV per atom above the lowest.", "r²SCAN+rVV10 can give a metal moments that are too large, or that the real one lacks, and can choose the wrong order."], "caution": "The crystal's structure or ground state is in some doubt; see the notes after the results.", "values": {"mean_charges_e": {"Ce": 1.76, "N": -1.62, "Te": -1.24, "Se": -1.3}, "charges_of_unlike_sites_e": {"Ce1": 1.86, "Ce2": 1.66}, "mean_basin_volumes_Å3": {"Ce": 21.2, "N": 15.6, "Te": 42.4, "Se": 30.2}}, "structure": {"cell": {"a": 15.772, "b": 4.1, "c": 7.647, "beta": 110.88}, "sites": [["Ce", "4i", 0.2127, 0, 0.1538], ["Ce", "4i", 0.462, 0, 0.2412], ["N", "4i", 0.3246, 0, 0.023], ["Te", "4i", 0.1332, 0, 0.5365], ["Se", "2a", 0, 0, 0]], "relaxed_in": "r²SCAN+rVV10", "starting_structure": "a calculated one from the Alexandria database"}, "ground_state": {"method": "r²SCAN+rVV10", "program": "our DFT code", "energy_above_hull_meV_per_atom": 0, "magnetic_order": "ferromagnetic", "kind_of_order_is_decided_in_this_method": false}, "notes_on_the_results": {"notes": ["The remaining notes are on the crystal's structure and ground state.", "The magnetic order is undecided, since the lowest states are too close to rank with confidence."]}, "run_times": {"this_property": ["Our DFT code, r²SCAN+rVV10 single point with Bader charges (9 atoms, 576 k-points, spin-polarised): 5.5 min on 16 vCPUs (Intel Xeon)."]}}